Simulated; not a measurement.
{"formula": "Rb4Ge(P2Se6)2", "space_group": "Pca2_1", "property": "relaxed structure and ground state", "method": {"name": "r²SCAN", "program": "VASP 6.6.1", "in_general": "The crystal is relaxed with density functional theory in VASP, a plane-wave PAW code, using r²SCAN, a meta-GGA functional, with spin. DFT starts from a learned potential's guess (PET-MAD or PET-OMat) where that lies near the starting structure, and from the starting structure too where the guess goes far. A few collinear magnetic orders are tried wherever a moment survives, and the relaxation keeps the starting symmetry unless such an order lowers it. All this is at 0 K, for perfectly ordered crystals, without zero-point energy, spin–orbit coupling, a Hubbard U or long-range dispersion forces. VASP gives the energies, forces and stresses, and our own optimiser moves the atoms and the cell, with the stress corrected for the finite cutoff."}, "values": {"volume_Å3_per_atom": 31.63, "density_g_per_cm3": 3.71, "formation_energy_eV_per_atom": -0.666, "cohesive_energy_eV_per_atom": 3.09, "band_gap_eV": 1.79, "least_direct_gap_eV": 1.79, "magnetic_order": "none"}, "structure": {"cell": {"a": 14.501, "b": 7.458, "c": 24.57}, "sites": [["Rb", "4a", 0.0321, 0.2074, 0], ["Rb", "4a", 0.1247, 0.31, 0.3997], ["Rb", "4a", 0.1647, 0.7058, 0.1229], ["Rb", "4a", 0.1766, 0.6862, 0.7744], ["Ge", "4a", 0.079, 0.157, 0.6932], ["P", "4a", 0.0491, 0.7495, 0.305], ["P", "4a", 0.0942, 0.1951, 0.8405], ["P", "4a", 0.1062, 0.3569, 0.5616], ["P", "4a", 0.2101, 0.1339, 0.577], ["Se", "4a", 0.0117, 0.7384, 0.0177], ["Se", "4a", 0.0549, 0.9604, 0.2362], ["Se", "4a", 0.0583, 0.4881, 0.2687], ["Se", "4a", 0.0641, 0.441, 0.6489], ["Se", "4a", 0.0931, 0.9412, 0.8801], ["Se", "4a", 0.1156, 0.9379, 0.6266], ["Se", "4a", 0.1321, 0.4251, 0.8877], ["Se", "4a", 0.1476, 0.817, 0.3658], ["Se", "4a", 0.1809, 0.2239, 0.1292], ["Se", "4a", 0.1788, 0.5775, 0.526], ["Se", "4a", 0.1899, 0.1948, 0.7637], ["Se", "4a", 0.2438, 0.0166, 0.5009]], "relaxed_in": "r²SCAN", "starting_structure": "a measured one from the Crystallography Open Database", "before_relaxation": {"space_group": "Pca2_1", "cell": {"a": 14.188, "b": 7.357, "c": 24.291}, "sites": [["Rb", "4a", 0.0294, 0.2111, 0], ["Rb", "4a", 0.1237, 0.3074, 0.3995], ["Rb", "4a", 0.1662, 0.6952, 0.1264], ["Rb", "4a", 0.1766, 0.6883, 0.7736], ["Ge", "4a", 0.08, 0.1574, 0.6939], ["P", "4a", 0.0488, 0.7488, 0.3057], ["P", "4a", 0.096, 0.1982, 0.841], ["P", "4a", 0.108, 0.3542, 0.5614], ["P", "4a", 0.2109, 0.1284, 0.5774], ["Se", "4a", 0.0144, 0.7388, 0.0187], ["Se", "4a", 0.0558, 0.9624, 0.2372], ["Se", "4a", 0.0603, 0.4869, 0.2678], ["Se", "4a", 0.0669, 0.4436, 0.649], ["Se", "4a", 0.0948, 0.941, 0.881], ["Se", "4a", 0.1139, 0.9334, 0.6271], ["Se", "4a", 0.1322, 0.4314, 0.8887], ["Se", "4a", 0.1488, 0.8162, 0.3677], ["Se", "4a", 0.1784, 0.2152, 0.1311], ["Se", "4a", 0.1843, 0.5721, 0.5247], ["Se", "4a", 0.1934, 0.1947, 0.7644], ["Se", "4a", 0.2451, 0.0124, 0.5003]]}}, "measured": ["The calculation began from the structure of COD 4119042 (Morris et al., Journal of the American Chemical Society, 2012, doi:10.1021/ja309386e)."], "notes_on_the_results": {"notes": ["Relaxed Rb₄Ge(P₂Se₆)₂: space group Pca2_1, 84 atoms in the primitive cell, 31.63 Å³ per atom, 3.71 g/cm³", "Neighbours: Rb1, Rb2 and Rb4 have 9 Se at 3.44 to 4.23 Å [more Se from 4.34 Å]. Rb3 has 9 Se at 3.42 to 4.22 Å and 1 Ge at 4.06 Å [1 more Se at 4.45 Å]. Ge has 4 Se (1 at 2.37, 2 at 2.38 and 1 at 2.39 Å) [GeSe₄ tetrahedron, angles 104 to 117°]. P1, P2, P3 and P4 have 3 Se at 2.12 to 2.35 Å and 1 P at 2.28 to 2.29 Å. Se1 and Se7 have 1 P at 2.14 Å and 4 Rb (3 at 3.42 to 3.64 and 1 at 3.99 to 4.23 Å). Se2 has 1 P at 2.31 Å, 1 Ge at 2.38 Å (P–Se–Ge 93°) and 1 Rb at 3.73 Å. Se3 has 1 P at 2.15 Å and 4 Rb (2 at 3.61 to 3.65 and 2 at 4.12 to 4.22 Å). Se4 and Se11 have 1 P at 2.32 to 2.34 Å, 1 Ge at 2.38 to 2.39 Å (P–Se–Ge 99 to 101°) and 2 Rb at 3.55 to 3.94 Å. Se5, Se9 and Se10 have 1 P at 2.13 to 2.14 Å and 3 Rb at 3.43 to 3.87 Å. Se6 has 1 P at 2.35 Å, 1 Ge at 2.37 Å (P–Se–Ge 93°) and 3 Rb (1 at 3.63, 1 at 3.93 and 1 at 4.18 Å). Se8 has 1 P at 2.13 Å and 4 Rb at 3.54 to 4.21 Å. Se12 has 1 P at 2.12 Å and 2 Rb at 3.55 and 3.74 Å. The shortest Rb–P distance is 3.84 Å.", "DFT ends in this structure both from the starting structure and from a learned potential's guess.", "Formation energy: −0.666 eV per atom, from bcc Rb (space group Im-3m), Ge (space group Fd-3m), black P (space group Cmce; measured enthalpies usually start from red P or else from white P, which lies higher) and trigonal Se (space group P3_121).", "Magnetism: no moments survive from a start with parallel spins.", "Band gap (r²SCAN): 1.79 eV, direct, at a point near k = (0, 0.27, 0). The valence bands are as high at Γ, to within 0.01 eV. Here k is in the reciprocal axes of the conventional cell."]}, "run_times": {"this_calculation": ["The learned potential PET-MAD, first guess at the structure, which DFT may not use (84 atoms): 20 s on 4 vCPUs (AMD EPYC).", "VASP, r²SCAN single point, 3 runs (84 atoms): from 55 min (8 k-points) to 3.5 h (4 k-points, spin-polarised, light settings) on 16 vCPUs (AMD EPYC), summing to 6.6 h.", "The learned potential PET-OMat, finite-difference Hessian to precondition DFT's relaxation, 2 runs (84 atoms): 25 to 31 s each on 4 vCPUs (AMD EPYC).", "VASP, r²SCAN relaxation, 2 runs (84 atoms, 4 k-points): 77 min (4 steps) and 93 min (3 steps) on 32 vCPUs (AMD EPYC).", "VASP, r²SCAN single point with band energies, unfinished (84 atoms, 6 k-points): 6.0 h on 16 vCPUs (AMD EPYC).", "VASP, r²SCAN single point with band energies (84 atoms, 8 k-points, bands at 69 k-points): 4.5 h on 32 vCPUs (AMD EPYC).", "Together these used 438 vCPU-hours."]}}